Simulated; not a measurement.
{"formula": "In2HfF6", "space_group": "P-3m1", "property": "orbital make-up of the electronic states", "method": {"name": "r²SCAN, with Löwdin's projections of the states", "program": "our DFT code", "known_error": "In our tests on 61 crystals, our DFT code and VASP agreed within 0.05 eV on a centre and 1 point on a share nine times in ten, but another choice of orbitals often changes a share by 10 to 60% of itself, and typically moves a centre by 0.1 eV, or by 0.3 for an early metal's d and 0.7 for a metal's p."}, "notes": ["Our DFT code projects the states on free atoms' orbitals, made orthogonal by Löwdin's method, and our own script averages over energy, so counts and shares are approximate.", "A shell's centre is the mean energy of the middle 80% of its filled states, over all its element's atoms, and its marks are the means around their 10% and 90% points. Its count includes its share of the bonds, so a formally empty shell has one too.", "What a shell has below the lowest energy that is counted, as in the 2s bands of N, O and F, is left out, so its count can be short.", "Energies are from the valence-band top, and states are counted down to −12 eV, or −17 for In 5s. A shell may have gaps between its marks, so its centre is a mean and needn't be a level. Weight in a distant band can pull a mark far out, and the centre too.", "The shares of the highest filled and the lowest empty state are means over any states that are degenerate with them. Those within 0.3 eV can differ, since a flatter band nearby can outweigh that state.", "The rest of the states lies in shells that aren't named, such as most elements' outer s, or in no orbital, as between the atoms. Most metals' empty p shells aren't projected on, so their neighbours' counts and shares take in part of that weight.", "These states are calculated without spin–orbit coupling, which would split Hf 5d and In 5p.", "The remaining notes are on the crystal's structure and ground state.", "The gap of a halide in r²SCAN is typically 25 to 35% too narrow, by our tests."], "caution": "The crystal's structure or ground state is in some doubt; see the notes after the results.", "structure": {"cell": {"a": 5.778, "c": 6.576}, "sites": [["In", "2d", "1/3", "2/3", 0.5873], ["Hf", "1a", 0, 0, 0], ["F", "6i", 0.1625, 0.8375, 0.8223]], "relaxed_in": "r²SCAN", "starting_structure": "a calculated one from the Open Quantum Materials Database"}, "values": {"filled_shells": {"In 5s": {"electrons_per_atom": 1.5, "centre_eV": -3.12, "lower_mark_eV": -8.0, "upper_mark_eV": -1.0}, "In 5p": {"electrons_per_atom": 0.7, "centre_eV": -4.06, "lower_mark_eV": -7.6, "upper_mark_eV": -1.4}, "Hf 5d": {"electrons_per_atom": 1.4, "centre_eV": -6.95, "lower_mark_eV": -8.1, "upper_mark_eV": -6.0}, "F 2p": {"electrons_per_atom": 5.5, "centre_eV": -6.07, "lower_mark_eV": -7.7, "upper_mark_eV": -5.2}}, "shares_within_0.3_eV_of_the_valence_band_top_percent": {"In 5s": 81, "In 5p": 10, "F 2p": 7, "the rest": 2}, "shares_within_0.3_eV_of_the_conduction_band_bottom_percent": {"In 5p": 86, "F 2p": 5, "Hf 5d": 1, "the rest": 8}, "shares_of_the_highest_filled_state_percent": {"In 5s": 84, "In 5p": 8, "F 2p": 8, "the rest": 1}, "shares_of_the_lowest_empty_state_percent": {"In 5p": 87, "F 2p": 3, "Hf 5d": 1, "the rest": 8}}, "ground_state": {"method": "r²SCAN", "program": "our DFT code", "energy_above_hull_meV_per_atom": 27, "magnetic_order": "none"}, "notes_on_the_results": {"notes": ["The remaining notes are on the crystal's structure and ground state.", "The crystal's relaxation moved far from the starting structure."]}, "run_times": {"this_property": ["Our DFT code, r²SCAN single point with density of states (9 atoms, 100 k-points, 1,089-point k-mesh for the density of states): 7 s on 16 vCPUs (AMD EPYC)."]}}